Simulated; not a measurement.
{"material": "amorphous Si₅₈H₂₂C₂₀ at 1.937 g/cm³", "family": "covalent amorphous films", "design": {"base": "Si", "second": "H", "second_percent": 22, "third": "C", "third_percent": 20, "fourth": null, "fourth_percent": 0, "packing": 84}, "nominal_atomic_percent": {"C": 20.0, "H": 22.0, "Si": 58.0}, "method": "One cell of this glass, which learned potentials quenched from the melt and DFT then relaxed. One cell's values scatter about the glass's. Springs hindered gas molecules from forming while it was hot, and where there is Si they also hinder any O from bonding to C or H. The density is an input. So fast a quench leaves far more dangling bonds than a real film has, and the composition may really crystallise or unmix. VASP then calculated the cells in r²SCAN+rVV10 at one k-point, without spin. A cell counts as relaxed if no force is over 0.15 eV/Å. A learned potential proposes how the ions follow a strain or a field, and directions in which it slides are pinned. That can leave one cell's modulus a fifth too high. The moduli are Voigt's averages, an upper bound. Neighbours are counted within 0.4 Å of the sum of their covalent radii but not across four-membered rings, and their means are over the atoms other than hydrogen. The mean bond length averages each kind of bond's median, and leaves out bonds to hydrogen. The formation energy is from the elements' crystals and molecules, whose runs had their own cutoff and k-meshes, with no correction. The electrons' responses are plain r²SCAN's. The spectrum is of independent electrons on a finer mesh, with the empty bands raised by HSE06's shift. The index is at 633 nm, from ε∞ in a finite field, with that spectrum's dispersion. A defect's absorption can pull a cell's index below √ε∞.", "check_against_measurements": {"summary": "Against measurements on deposited films, at their measured densities, this method's mean error, and its root-mean-square error in a change, were: Young's modulus 15% high and 31% (9 cases, and 4 with no value); index 31% high and 76% (10 cases, and 7 with no value); dielectric constant κ 4% low and 23% (13 cases, and 1 with no value). Over amorphous materials of all sorts, they were 1% high and 2% for 50 bond lengths, and 1% high and 13% for 53 coordination numbers. The index did no better than predicting no change. No formation energy or thermal conductivity was compared.", "properties": {"Young's modulus": {"bar": "missed, with an error in a change of 31%, against a bar of 22% and 143% for predicting no change", "least_change_taken_as_resolved": "37%"}, "dielectric constant κ": {"bar": "missed, with an error in a change of 23%, against a bar of 15% and 40% for predicting no change", "least_change_taken_as_resolved": "27%"}, "mean bond length": {"bar": "missed, with an error in a change of 2.7% among films, against a bar of 2% and 22% for predicting no change", "least_change_taken_as_resolved": "4%"}, "mean coordination number": {"bar": "missed, with an error in a change of 13% (15% among films), against a bar of 10% and 69% for predicting no change", "least_change_taken_as_resolved": "17%"}}, "failed": {"refractive index": "an error in a change of 76%, against a bar of 3.5% and 18% for predicting no change"}}, "atoms_in_the_cell": {"C": 24, "H": 26, "Si": 69}, "density_g_per_cm3": 1.937, "youngs_modulus_gpa": 80.426, "mean_coordination": 3.935, "mean_bond_length_angstrom": 2.118, "formation_energy_ev_per_atom": 0.223, "pressure_gpa": -1.762, "static_dielectric_constant": 9.46, "refractive_index": 3.079, "bulk_modulus_gpa": 44.778, "shear_modulus_gpa": 33.493, "electronic_dielectric_constant": 7.489, "hse06_gap_between_levels_at_gamma_ev": 1.026, "failures": [], "structure_from_the_learned_potential": {"cubic_cell_side_angstrom": 12.452, "positions_angstrom": {"C": [[6.212, 0.728, 6.293], [9.754, 1.898, 3.07], [4.661, 0.341, 3.904], [7.224, 4.929, 9.54], [10.519, 11.55, 3.313], [5.958, 2.106, 9.059], [10.138, 3.645, 5.48], [9.138, 5.925, 7.111], [7.258, 3.54, 6.706], [8.233, 3.958, 1.104], [8.073, 7.675, 9.379], [7.522, 12.17, 3.593], [6.031, 3.231, 11.574], [9.634, 5.878, 11.644], [12.127, 1.261, 4.816], [9.266, 0.709, 5.858], [7.59, 1.422, 1.086], [6.523, 6.197, 11.85], [7.935, 12.344, 8.701], [5.655, 0.275, 11.333], [6.517, 6.652, 7.294], [5.048, 11.478, 8.597], [11.569, 10.885, 5.969], [7.265, 2.644, 4.144]], "H": [[5.576, 4.656, 1.467], [0.027, 8.985, 1.496], [10.789, 4.827, 1.404], [1.358, 2.844, 8.25], [1.315, 5.678, 3.77], [11.564, 0.593, 7.525], [2.889, 8.506, 7.827], [9.65, 9.304, 4.664], [2.244, 8.684, 10.424], [4.876, 1.671, 1.035], [2.914, 0.754, 12.132], [7.471, 9.432, 3.189], [0.257, 11.063, 0.199], [10.917, 2.454, 7.83], [2.648, 11.215, 0.913], [7.14, 7.856, 1.475], [5.73, 5.051, 4.718], [11.939, 3.616, 3.34], [4.582, 2.889, 6.791], [10.223, 8.671, 6.813], [11.82, 9.203, 3.778], [11.747, 6.665, 4.546], [9.689, 6.257, 4.326], [9.146, 6.506, 1.803], [0.885, 9.939, 9.059], [11.098, 12.154, 11.24]], "Si": [[9.234, 0.305, 3.976], [5.238, 9.777, 9.483], [2.225, 5.608, 7.808], [8.634, 10.702, 8.38], [6.031, 1.666, 0.094], [12.081, 0.177, 3.161], [8.619, 2.553, 5.683], [10.871, 9.079, 10.935], [3.224, 11.816, 9.172], [3.152, 9.863, 10.504], [2.956, 0.713, 3.935], [5.909, 2.36, 7.231], [7.561, 12.104, 1.663], [2.415, 12.269, 6.923], [1.613, 11.344, 3.448], [9.89, 11.55, 1.505], [4.659, 2.842, 10.259], [4.787, 10.983, 4.411], [3.2, 9.512, 3.411], [7.227, 3.145, 10.081], [3.544, 4.88, 9.785], [3.968, 8.328, 1.384], [3.691, 10.36, 0.276], [3.169, 7.523, 6.733], [1.853, 8.486, 5.036], [7.049, 10.445, 4.202], [1.458, 1.643, 5.523], [1.194, 3.563, 6.946], [10.656, 1.343, 1.503], [9.198, 5.287, 5.333], [11.053, 2.724, 4.128], [5.85, 11.317, 0.127], [9.448, 5.315, 0.966], [8.645, 9.241, 10.182], [6.163, 7.763, 0.354], [11.265, 3.66, 7.033], [5.544, 7.879, 6.405], [8.942, 2.395, 0.091], [6.186, 7.686, 8.936], [10.41, 4.565, 10.442], [7.49, 5.088, 7.718], [10.852, 10.131, 4.405], [0.198, 6.679, 8.632], [3.813, 0.794, 10.949], [6.543, 4.541, 0.341], [0.525, 6.944, 3.768], [9.45, 2.346, 10.285], [6.685, 9.585, 11.384], [12.185, 9.005, 8.986], [0.113, 7.495, 1.456], [6.98, 4.286, 4.975], [8.242, 7.502, 7.455], [7.86, 0.178, 6.957], [11.174, 6.986, 11.919], [10.764, 9.952, 7.388], [6.305, 0.985, 4.397], [4.833, 11.86, 6.719], [10.614, 5.508, 8.219], [8.118, 2.63, 2.463], [5.637, 5.839, 10.207], [7.328, 9.527, 6.431], [1.022, 10.673, 5.722], [0.122, 5.561, 10.707], [8.084, 6.232, 10.649], [2.214, 7.076, 0.493], [11.14, 0.281, 6.143], [11.303, 11.002, 12.169], [6.27, 0.263, 9.474], [2.213, 5.278, 11.657]]}}, "structure_relaxed_by_dft": {"cubic_cell_side_angstrom": 12.452, "positions_angstrom": {"C": [[6.215, 0.699, 6.29], [9.748, 1.9, 3.065], [4.686, 0.321, 3.873], [7.234, 4.915, 9.555], [10.53, 11.563, 3.288], [5.952, 2.106, 9.061], [10.135, 3.657, 5.478], [9.119, 5.914, 7.097], [7.242, 3.523, 6.699], [8.228, 3.97, 1.117], [8.087, 7.681, 9.374], [7.537, 12.162, 3.577], [6.035, 3.234, 11.569], [9.627, 5.895, 11.665], [12.122, 1.28, 4.808], [9.267, 0.702, 5.865], [7.611, 1.424, 1.061], [6.52, 6.192, 11.858], [7.976, 12.393, 8.738], [5.653, 0.273, 11.316], [6.481, 6.633, 7.313], [5.058, 11.441, 8.593], [11.54, 10.881, 5.954], [7.268, 2.629, 4.133]], "H": [[5.566, 4.674, 1.468], [0.091, 9.029, 1.515], [10.773, 4.874, 1.462], [1.301, 2.872, 8.333], [1.41, 5.683, 3.707], [11.606, 0.585, 7.518], [2.891, 8.519, 7.846], [9.615, 9.329, 4.64], [2.185, 8.728, 10.456], [4.899, 1.639, 1.04], [2.902, 0.721, 12.106], [7.538, 9.413, 3.168], [0.267, 11.068, 0.194], [10.911, 2.447, 7.817], [2.646, 11.213, 0.934], [7.138, 7.895, 1.478], [5.724, 5.052, 4.717], [11.943, 3.627, 3.334], [4.545, 2.837, 6.779], [10.207, 8.656, 6.797], [11.819, 9.188, 3.788], [11.798, 6.555, 4.547], [9.704, 6.276, 4.336], [9.105, 6.551, 1.816], [0.887, 9.942, 9.044], [11.106, 12.124, 11.2]], "Si": [[9.24, 0.308, 3.97], [5.205, 9.743, 9.472], [2.222, 5.605, 7.796], [8.635, 10.734, 8.381], [6.046, 1.668, 0.08], [12.099, 0.202, 3.153], [8.619, 2.555, 5.67], [10.887, 9.081, 10.922], [3.23, 11.847, 9.153], [3.121, 9.886, 10.496], [2.99, 0.692, 4.088], [5.892, 2.341, 7.227], [7.578, 12.099, 1.645], [2.39, 12.244, 6.892], [1.618, 11.366, 3.502], [9.899, 11.554, 1.473], [4.651, 2.855, 10.256], [4.823, 10.954, 4.392], [3.195, 9.528, 3.407], [7.259, 3.13, 10.093], [3.532, 4.888, 9.778], [3.968, 8.329, 1.377], [3.681, 10.375, 0.272], [3.138, 7.533, 6.735], [1.833, 8.482, 5.021], [7.089, 10.414, 4.178], [1.423, 1.678, 5.555], [1.173, 3.56, 7.002], [10.656, 1.344, 1.486], [9.171, 5.291, 5.308], [11.04, 2.741, 4.118], [5.844, 11.314, 0.108], [9.428, 5.343, 1.001], [8.655, 9.253, 10.175], [6.172, 7.768, 0.348], [11.249, 3.667, 7.035], [5.514, 7.935, 6.558], [8.986, 2.427, 0.087], [6.185, 7.653, 8.987], [10.39, 4.555, 10.458], [7.476, 5.063, 7.729], [10.836, 10.135, 4.374], [0.187, 6.678, 8.625], [3.812, 0.822, 10.937], [6.545, 4.533, 0.345], [0.55, 6.906, 3.745], [9.486, 2.33, 10.289], [6.683, 9.577, 11.365], [12.184, 9.009, 8.96], [0.104, 7.532, 1.448], [6.97, 4.276, 4.961], [8.22, 7.48, 7.453], [7.865, 0.226, 6.991], [11.174, 7.002, 11.917], [10.743, 9.941, 7.379], [6.327, 0.975, 4.395], [4.855, 11.795, 6.699], [10.585, 5.511, 8.239], [8.114, 2.625, 2.452], [5.634, 5.807, 10.226], [7.392, 9.516, 6.418], [0.994, 10.644, 5.712], [0.108, 5.585, 10.705], [8.087, 6.237, 10.649], [2.208, 7.089, 0.473], [11.143, 0.29, 6.142], [11.314, 10.992, 12.154], [6.276, 0.262, 9.474], [2.189, 5.256, 11.66]]}}, "run_times": ["melt and quenches on learned NEPs in LAMMPS, and an anneal on PET-MAD-S 1.6, 6 runs (117 to 119 atoms): 4,196 to 8,989 s each on 4 vCPUs (AMD EPYC).", "r²SCAN+rVV10 relaxation in VASP, 6 runs (117 to 119 atoms): 491 to 2,483 s each on 16 vCPUs (AMD EPYC, Intel Xeon).", "r²SCAN response to a field in VASP, 4 runs (117 to 119 atoms): 1,793 to 1,893 s each on 16 vCPUs (AMD EPYC).", "r²SCAN+rVV10 force constants in VASP, 4 runs (117 to 119 atoms): 738 to 928 s each on 16 vCPUs (AMD EPYC, Intel Xeon).", "r²SCAN+rVV10 elastic constants in VASP, 6 runs (117 to 119 atoms): 904 to 1,941 s each on 16 vCPUs (AMD EPYC, Intel Xeon).", "HSE06 levels in VASP, 4 runs (117 to 119 atoms): 106 to 222 s each on 16 vCPUs (AMD EPYC, Intel Xeon).", "r²SCAN optical spectrum in VASP, 4 runs (117 to 119 atoms): 557 to 916 s each on 16 vCPUs (AMD EPYC)."]}